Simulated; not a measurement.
{"formula": "Ag2SnSe3", "space_group": "Imm2", "property": "Seebeck coefficient against doping and temperature", "of": {"carriers": "electrons"}, "method": {"name": "Boltzmann equation at a constant relaxation time, on r²SCAN's bands with spin–orbit coupling and without rVV10", "program": "The DFT code and BoltzTraP2 26.3.1", "known_error": "In our tests on six undoped semimetals at 300 K, it had the wrong sign in four, and missed the measured coefficients by 9 to 177 μV/K. In later tests with the DFT code on ScAs and WSi₂, whose bands overlap by over 1 eV, it had the right signs, and missed their small coefficients by up to 7 μV/K. In our tests on 18 doped crystals with gaps under 1 eV in r²SCAN, it missed 76 measured coefficients by 24 μV/K in the median, and nine in ten by under 100."}, "notes": ["BoltzTraP2 interpolated the bands from 349 k-points that symmetry leaves distinct, and misses further points near the edges by about 1 meV.", "Each mass is that of one parabolic band with as many electrons and the same conductivity or Seebeck coefficient. Those are of the electrons alone, and count the undoped crystal's own among them.", "The values without an axis are for grains of all orientations side by side.", "While one sign of carrier conducts, the coefficient depends on how the relaxation time changes with energy, and not on its length. The second set of values has scattering in proportion to the density of states, which in doped crystals missed measurements by more, nearly always falling short, and sometimes had the wrong sign. Among undoped semimetals it had the measured sign in CoSi, NbP, NbAs, TaAs and ScAs, but on r²SCAN's bands not in Fe₂VAl.", "Doping only moves the Fermi level in the static crystal's bands, which is crude at 10²¹ per cm³. Phonon drag and polarons are left out, and whether the crystal can be so doped or so heated isn't calculated.", "The remaining notes are on the crystal's structure and ground state.", "r²SCAN+rVV10 puts Cu's and Ag's filled d levels too high, so such a compound's gap is typically 0.6 to 1.1 eV too narrow, and can close."], "caution": "Some of these results are doubtful; see the notes after them.", "structure": {"cell": {"a": 4.216, "b": 12.638, "c": 6.156}, "sites": [["Ag", "4d", 0, 0.3357, 0], ["Sn", "2a", 0, 0, 0.0338], ["Se", "2b", 0, 0.5, 0.2707], ["Se", "4d", 0, 0.1679, 0.2512]], "relaxed_in": "r²SCAN+rVV10", "starting_structure": "a calculated one from the Open Quantum Materials Database"}, "values": {"net_doping_per_cm3": [1e+18, 1e+19, 1e+20, 1e+21], "seebeck_coefficient_microvolt_per_K": {"300 K": [-2, -29, -69, -25], "600 K": [-21, -35, -107, -47], "900 K": [-35, -42, -95, -65]}, "seebeck_coefficient_with_scattering_by_density_of_states_microvolt_per_K": {"300 K": [-72, -59, 12, -14], "600 K": [-43, -39, -7, -24], "900 K": [-35, -34, -24, -30]}, "seebeck_coefficient_by_axis_microvolt_per_K": {"a": {"300 K": [28, -2, -73, -31], "600 K": [5, -11, -112, -59], "900 K": [-26, -34, -99, -79]}, "b": {"300 K": [-100, -100, -64, -3], "600 K": [-115, -117, -104, -9], "900 K": [-108, -110, -110, -19]}, "c": {"300 K": [-42, -62, -63, -9], "600 K": [-43, -55, -96, -15], "900 K": [-28, -34, -75, -22]}}, "conductivity_over_relaxation_time_1e18_per_ohm_m_s": {"300 K": [2.8, 2.9, 8.9, 49], "600 K": [5.6, 5.7, 9.1, 47], "900 K": [9.4, 9.5, 11, 45]}, "conductivity_over_relaxation_time_by_axis_1e18_per_ohm_m_s": {"a": {"300 K": [5.5, 5.6, 15, 110], "600 K": [11, 11, 16, 110], "900 K": [19, 19, 22, 100]}, "b": {"300 K": [0.98, 1.2, 4.8, 13], "600 K": [2.1, 2.3, 4.3, 12], "900 K": [3.2, 3.3, 4.4, 11]}, "c": {"300 K": [1.8, 2.1, 7.2, 24], "600 K": [3.9, 4.1, 6.8, 22], "900 K": [6.3, 6.4, 7.7, 20]}}, "undoped_seebeck_coefficient_microvolt_per_K": {"300 K": 1, "600 K": -19, "900 K": -35}, "undoped_seebeck_coefficient_with_scattering_by_density_of_states_microvolt_per_K": {"300 K": -73, "600 K": -43, "900 K": -35}, "undoped_seebeck_coefficient_by_axis_microvolt_per_K": {"a": {"300 K": 31, "600 K": 7, "900 K": -25}, "b": {"300 K": -99, "600 K": -114, "900 K": -108}, "c": {"300 K": -39, "600 K": -42, "900 K": -27}}, "undoped_conductivity_over_relaxation_time_1e18_per_ohm_m_s": {"300 K": 2.8, "600 K": 5.6, "900 K": 9.4}, "undoped_conductivity_over_relaxation_time_by_axis_1e18_per_ohm_m_s": {"a": {"300 K": 5.5, "600 K": 11, "900 K": 19}, "b": {"300 K": 0.97, "600 K": 2.1, "900 K": 3.2}, "c": {"300 K": 1.8, "600 K": 3.9, "900 K": 6.3}}, "undoped_carriers_of_each_sign_per_cm3": {"300 K": 1.5e+19, "600 K": 3.9e+19, "900 K": 8.2e+19}, "fermi_level_above_the_conduction_band_bottom_eV": {"300 K": [0.05, 0.06, 0.19, 0.45], "600 K": [0.08, 0.09, 0.17, 0.45], "900 K": [0.09, 0.1, 0.15, 0.44]}, "conductivity_mass_in_electron_masses": {"300 K": [0.22, 0.22, 0.32, 0.57], "600 K": [0.29, 0.3, 0.35, 0.59], "900 K": [0.38, 0.38, 0.41, 0.63]}, "seebeck_mass_in_electron_masses": {"300 K": [0.27, 0.27, 0.51, 0.83], "600 K": [0.41, 0.42, 0.56, 0.8], "900 K": [0.58, 0.59, 0.65, 0.75]}, "highest_power_factor_over_relaxation_time_1e10_W_per_m_K2_s": {"300 K": 6.0, "600 K": 18, "900 K": 27}, "doping_at_that_power_factor_per_cm3": {"300 K": 4e+20, "600 K": 4e+20, "900 K": 5e+20}, "seebeck_coefficient_at_that_power_factor_microvolt_per_K": {"300 K": -49, "600 K": -89, "900 K": -101}, "with_a_coefficient_of_at_least_100_microvolt_per_K": {"highest_power_factor_over_relaxation_time_1e10_W_per_m_K2_s": {"600 K": 17}, "doping_at_that_power_factor_per_cm3": {"600 K": 2e+20}, "seebeck_coefficient_at_that_power_factor_microvolt_per_K": {"600 K": -100}}, "overlap_of_these_bands_eV": 0.02}, "ground_state": {"method": "r²SCAN+rVV10", "program": "dft", "energy_above_hull_meV_per_atom": 34, "magnetic_order": "none"}, "notes_on_the_results": {"notes": ["The undoped crystal's own electrons and holes change the coefficient by 10 μV/K or more up to 10¹⁹ per cm³ at 300 K, up to 10²⁰ at 600 K and up to 10²⁰ at 900 K, and the second set's often at heavier doping and lower temperature too. Those values hang on the overlap, and on giving electrons and holes the same relaxation time. r²SCAN can close a real gap.", "The bands have an overlap of 0.02 eV, against an overlap of 0.05 eV without spin–orbit coupling. A narrow gap or an overlap can change much with the method, and these results with it.", "Within 0.3 eV of their bottom, the conduction bands have minima at a point near k = (0, 0.02, 0.06) (2 valleys) and at a point near k = (0, 1, 0.29) (2 valleys, 0.14 eV higher). Here k is in the reciprocal axes of the conventional cell. Valleys with a barrier of under 15 meV between them count as one.", "If the real crystal has a gap, even HSE06 may leave it too narrow or closed, since the structure was relaxed without one, which can move the bonds that set it.", "The undoped values hang on the overlap, and the coefficient above all on the assumption that electrons and holes have the same relaxation time. At 300 K the two sets disagree even in its sign, so the bands alone don't settle it.", "The highest power factor is sought among the dopings of 10¹⁷ to 10²¹ per cm³ that give the coefficient the carriers' own sign, and leave the Fermi level within 0.5 eV of the overlap. At 300 and 600 K its coefficient is under 100 μV/K in size, so the carriers' own conduction of heat would leave a poor thermoelectric.", "The remaining notes are on the crystal's structure and ground state.", "Another structure of this formula, one built by analogy in space group Cc, lies 16 meV per atom below the crystal."]}, "run_times": {"this_property": ["r²SCAN single point, 2 runs (6 atoms): 8 s (72 k-points) and 24 s (540 k-points) on 4 vCPUs (AMD EPYC).", "r²SCAN single point with band energies, 2 runs (6 atoms, 320 k-points): 13 s (bands at 210 k-points) and 27 s (bands at 711 k-points) on 16 vCPUs (AMD EPYC).", "r²SCAN single point with band energies, 2 runs (6 atoms, 320 k-points): 21 s (bands at 18 k-points) and 23 s (bands at 36 k-points) on 4 vCPUs (AMD EPYC).", "r²SCAN+SOC single point with band energies, 4 runs (6 atoms, 320 k-points): from 28 s (bands at 143 k-points) to 31 s (bands at 86 k-points) on 16 vCPUs (AMD EPYC), summing to 2.0 min.", "BoltzTraP2, band interpolation and Boltzmann transport (6 atoms, 10 bands, 349 irreducible k-points): 18 s on 4 vCPUs (AMD EPYC).", "BoltzTraP2, band interpolation and search for valleys (6 atoms, 10 bands, 349 irreducible k-points): 11 s on 4 vCPUs (AMD EPYC).", "Together these used 49 vCPU-minutes."]}}